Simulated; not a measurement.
{"formula": "NaBiO3", "space_group": "R-3", "property": "the gap in a hybrid made for molecules, with unscreened exchange at long range", "method": {"name": "a long-range corrected hybrid, starting from the crystal as relaxed in r²SCAN", "program": "dft", "settings": {"hybrid": "CAM-B3LYP"}, "run_in": "CAM-B3LYP", "as_run": ["The DFT code calculated the crystal as relaxed in r²SCAN, with no atom moved, in CAM-B3LYP, which has 19% exact exchange at short range and 65% at long range, with parameters fitted to molecules."], "in_general": "CAM-B3LYP (Yanai et al., 2004) and LC-ωPBE (Vydrov and Scuseria, 2006) lack a crystal's screening. Spin–orbit coupling and zero-point motion are left out. Allowing for those, in our tests CAM-B3LYP's gaps were 1 to 3 eV too wide in semiconductors and main-group oxides, and LC-ωPBE's 4 to 5, reaching 5 and 7 with partly filled d shells. CAM-B3LYP was within about 1 eV in alkali halides and alkaline-earth fluorides. The DFT code gives the levels and the moments. Our own scripts find the band edges, taking levels between the k-mesh's points from a like hybrid of shorter range."}, "notes": ["The DFT code calculated the crystal as relaxed in r²SCAN, with no atom moved, in CAM-B3LYP, which has 19% exact exchange at short range and 65% at long range, with parameters fitted to molecules."], "structure": {"cell": {"a": 5.586, "c": 15.893}, "sites": [["Na", "6c", 0, 0, 0.1388], ["Bi", "6c", 0, 0, 0.3433], ["O", "18f", 0.0169, 0.3869, 0.9254]], "relaxed_in": "r²SCAN", "starting_structure": "a measured one from the Crystallography Open Database"}, "values": {"band_gap_by_CAM-B3LYP_in_eV": 5.37}, "notes_on_the_results": {"notes": ["Band gap (CAM-B3LYP): 5.37 eV, indirect, from a point near k = (0.25, 0.25, 0) to Γ. The least direct gap is 5.47 eV, at Γ. r²SCAN's own gap is 1.72 eV, from a point near k = (0.55, −0.37, 0.37) to Γ, and its least direct gap is 1.85 eV. Here k is in the reciprocal axes of the conventional cell."]}, "run_times": {"this_calculation": ["CAM-B3LYP single point (10 atoms, 4×4×4 k-mesh): 13 s on 16 vCPUs (AMD EPYC).", "The DFT code, double-range-separated hybrid single point with band energies (10 atoms, 4×4×4 k-mesh, bands at 2 k-points): 34 s on 16 vCPUs (AMD EPYC).", "Together these used 13 vCPU-minutes."]}}